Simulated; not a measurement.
{"formula": "KTlCu2F6", "space_group": "I422", "property": "electric field gradients and quadrupole couplings", "method": {"name": "r²SCAN+U (U = 3 eV on Cu)", "program": "dft", "known_error": "In our tests on 74 crystals, none a known magnet or with a U, 83 quadrupole couplings lay typically 10% from the measured ones, but small ones can be far off, and in four salts with nearly degenerate d orbitals Fe's Mössbauer splittings were mostly 1.6 to 3 times too large."}, "notes": ["The gradients are for atoms at rest. Vzz is the tensor's principal value of largest size. A coupling is the size of eQVzz/h, for the isotope's tabulated quadrupole moment Q (Stone, IAEA, INDC(NDS)-0833, 2021). A site's number counts its element's sites in the structure's order.", "Spin–orbit coupling is left out, which can move the gradients at and beside Tl. In our tests it moved some heavy elements' by next to nothing, and Bi's in Bi₂Se₃ by over half.", "We haven't compared a gradient at Tl with measurement, so the known error doesn't cover it.", "The gradients are those of the magnetic state, whose order, uneven filling of the orbitals or slight distortion can give a site a gradient or an asymmetry that the structure's symmetry forbids. Where it makes a site's atoms differ, the largest is given. An NQR line leaves out the hyperfine field of that order, which would split it.", "The remaining notes are on the crystal's structure and ground state.", "In our tests on five chlorides and bromides, the gap in r²SCAN with a U was up to 1.5 eV too narrow. We have tested no fluoride, whose gap may be several eV too narrow.", "r²SCAN+U can choose the wrong magnetic order, or give one to a crystal that really has none.", "Where Cu is beyond divalent, the gap and the moments can be false: r²SCAN with a U gave both to LaCuO₃, whose films are paramagnetic metals (Wang et al., arXiv:2504.07369, 2025).", "With a U, an order of the d orbitals can distort a crystal far more than it really does."], "caution": "The crystal's structure or ground state is in some doubt; see the notes after the results.", "structure": {"cell": {"a": 5.928, "c": 7.879}, "sites": [["K", "2a", 0, 0, 0], ["Tl", "2b", 0, 0, 0.5], ["Cu", "4d", 0, 0.5, 0.25], ["F", "4c", 0, 0.5, 0], ["F", "8j", 0.275, 0.775, 0.25]], "relaxed_in": "r²SCAN+U (U = 3 eV on Cu)", "starting_structure": "a calculated one, made by putting other elements into a structure from the Materials Project or the Crystallography Open Database and relaxing it with the learned potential PET-OMat"}, "values": {"sites": {"K": {"Vzz_1e21_V_per_m2": -0.094, "asymmetry": 0.0, "isotope": "39K", "quadrupole_coupling_size_MHz": 0.138, "highest_NQR_line_MHz": 0.069}, "Tl": {"Vzz_1e21_V_per_m2": -0.82, "asymmetry": 0.0}, "Cu": {"Vzz_1e21_V_per_m2": -21.1, "asymmetry": 0.46, "Vzz_axis": "at right angles to c", "isotope": "63Cu", "quadrupole_coupling_size_MHz": 112, "highest_NQR_line_MHz": 58.0}, "F1": {"Vzz_1e21_V_per_m2": 13.1, "asymmetry": 0.01}, "F2": {"Vzz_1e21_V_per_m2": 10.4, "asymmetry": 0.1}}}, "ground_state": {"method": "r²SCAN+U", "program": "dft", "energy_above_hull_meV_per_atom": 2, "magnetic_order": "antiferromagnetic"}, "notes_on_the_results": {"notes": ["By Löwdin's projections, Cu's d orbitals hold 9.17 electrons, and dxy + dx²−y² − (dxz + dyz)/2 − dz² is −0.73, with z along the axis of Vzz. These counts move charge from anions to cations, so they compare only between sites with like neighbours, and to about 0.03 electron. A positive imbalance makes Vzz more positive, but uneven p orbitals, which aren't counted, often outweigh it.", "The remaining notes are on the crystal's structure and ground state.", "The crystal's relaxation began in space group Fm-3m with 10 atoms in the primitive cell, and didn't keep that symmetry.", "The electrons with a U may settle in several states, and this is the lowest that a search found in this cell."]}, "run_times": {"this_property": ["r²SCAN+U single point with electric field gradients (20 atoms, 150 k-points, spin-polarised): 25 s on 16 vCPUs (AMD EPYC).", "r²SCAN+U single point (20 atoms, 150 k-points, spin-polarised): 30 s on 16 vCPUs (AMD EPYC).", "Together these used 15 vCPU-minutes."]}}